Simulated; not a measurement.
{"formula": "Ti6PdAs2", "space_group": "P-62m", "property": "relaxed structure and formation energy", "method": {"name": "r²SCAN", "program": "dft", "known_error": "On compounds other than oxides and halides in our tests, it missed measured formation enthalpies by 0.06 eV per atom and volumes by 1.6% on average. Its competing phases and elements may have used any of our builds. Put on one zero, their energies agreed within 0.13 meV per atom in nine of ten, but about one magnetic run in fifty ended in another state."}, "notes": ["A learned potential took the relaxation's first steps, and DFT finished it. No distortion of lower symmetry was looked for, except any that an order of spins or orbitals brings, so the crystal may be unstable against one.", "The hull is built from a list of measured and predicted phases of these elements, in the same method. Most of those were relaxed by a learned potential and then loosely by DFT, which in a few left the potential's cell as it was.", "In our tests the cohesive energies of 22 transition metals missed by 0.4 eV per atom on average, and a compound carries its elements' errors in proportion.", "The states at the Fermi level are averaged over about 0.1 eV.", "A label such as Ti1 counts that element's sites, in the structure's order.", "Our list of phases has no other structure of this formula, so none was compared."], "structure": {"cell": {"a": 7.037, "c": 3.402}, "sites": [["Ti", "3f", 0.4141, 0, 0], ["Ti", "3g", 0.7368, 0, 0.5], ["Pd", "1a", 0, 0, 0], ["As", "2d", "1/3", "2/3", 0.5]], "relaxed_in": "r²SCAN", "before_relaxation": {"source": "a calculated one from the Open Quantum Materials Database", "space_group": "P-62m", "cell": {"a": 7.057, "c": 3.386}, "sites": [["Ti", "3f", 0.4138, 0, 0], ["Ti", "3g", 0.7353, 0, 0.5], ["Pd", "1a", 0, 0, 0], ["As", "2d", "1/3", "2/3", 0.5]]}}, "values": {"formation_energy_eV_per_atom": -0.716, "energy_above_hull_meV_per_atom": 60, "cohesive_energy_eV_per_atom": 4.93, "band_gap_eV": 0.0, "states_at_fermi_level_per_eV_per_atom": 0.81, "unenhanced_sommerfeld_coefficient_mJ_per_K2_per_mol_of_atoms": 1.91, "density_g_per_cm3": 6.18, "volume_Å3_per_atom": 16.21, "magnetic_order": "none", "dimensions_of_bonding": 3, "is_polar": false, "nearest_neighbours_Å": {"Ti–Pd": 2.51, "Ti–As": 2.63}, "neighbours": {"Ti1": "4 As at 2.72 Å, 8 Ti (2 at 2.84, 4 at 3.07 and 2 at 3.40 Å) and 1 Pd at 2.91 Å", "Ti2": "2 Pd at 2.51 Å, 2 As at 2.63 Å and 10 Ti at 2.84 to 3.40 Å", "Pd": "9 Ti (6 at 2.51 and 3 at 2.91 Å)", "As": "9 Ti (3 at 2.63 and 6 at 2.72 Å)"}, "shortest_distances_of_other_pairs_Å": {"Pd–Pd": 3.4}, "lowest_mixture_of_other_formulas": [{"formula": "Ti2As", "space_group": "Pnma", "share_of_atoms": 0.667, "formation_energy_eV_per_atom": -0.938, "structure_is_from": "OQMD"}, {"formula": "Ti2Pd", "space_group": "I4/mmm", "share_of_atoms": 0.333, "formation_energy_eV_per_atom": -0.453, "structure_is_from": "the Materials Project"}], "energy_above_that_mixture_meV_per_atom": 60}, "notes_on_the_results": {"notes": ["Through its 4 As, Ti1 shares edges with 8 Ti, and corners with 16 Ti (Ti–As–Ti 70 to 141°). Through its 2 As, Ti2 shares edges with 2 Ti, and corners with 12 Ti (Ti–As–Ti 70 to 141°). That count leaves out Pd.", "The formation energy is relative to ω-Ti (lower in r²SCAN than its usual form), fcc Pd (ferromagnetic in r²SCAN, unlike the real metal; the moments lower that metal by about 10 meV per Pd atom) and black As (not its usual form).", "No lower state came from starting with parallel or opposed spins. The first, coarse run had moments, which died in the relaxation."]}, "run_times": {"relaxation_and_ground_state": ["The learned potential PET-MAD, first guess at the structure, which DFT may not use (9 atoms): 16 s on 4 vCPUs (AMD EPYC).", "r²SCAN single point, 10 runs (9 atoms): from 11 s (250 k-points, light settings) to 35 s (250 k-points, spin-polarised, light settings) on 4 vCPUs (AMD EPYC), summing to 3.4 min.", "r²SCAN single point, 2 runs (18 atoms, spin-polarised, light settings): 20 s (5×5×5 k-mesh) and 47 s (180 k-points) on 16 vCPUs (AMD EPYC).", "r²SCAN relaxation, 2 runs (9 atoms, 297 k-points, spin-polarised, 6 steps): 17 to 18 s each on 16 vCPUs (AMD EPYC).", "r²SCAN single point with band energies (9 atoms, 432 k-points, bands at 158 k-points): 11 s on 16 vCPUs (AMD EPYC).", "Together these used 45 vCPU-minutes."]}}